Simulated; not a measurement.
{"formula": "CaAgFeF6", "space_group": "P4_2nm", "property": "relaxed structure and formation energy", "method": {"name": "r²SCAN+U (U = 2.5 eV on Fe)", "program": "dft", "known_error": "On oxides and halides with a U in our tests, it missed measured formation enthalpies by 0.03 eV per atom and volumes by 1% on average. Its competing phases and elements may have used any of our builds. Put on one zero, their energies agreed within 0.13 meV per atom in nine of ten, but about one magnetic run in fifty ended in another state."}, "notes": ["A learned potential took the relaxation's first steps, and DFT finished it. No distortion of lower symmetry was looked for, except any that an order of spins or orbitals brings, so the crystal may be unstable against one.", "The hull is built from a list of measured and predicted phases of these elements, in the same method. Most of those were relaxed by a learned potential and then loosely by DFT, which in a few left the potential's cell as it was.", "The energies of the metals with a U, and of O₂, F₂ and Cl₂, each have a shift that is fitted to measured formation enthalpies.", "In our tests on fluorides of Cr and Co, the method favoured the metal's higher valence by about 0.2 eV per metal atom, which bears on the energy above the hull.", "A label such as F1 counts that element's sites, in the structure's order.", "The formation energy is relative to fcc Ag, fcc Ca, Fe's fitted energy and F₂'s fitted energy.", "Our list of phases has no other structure of this formula, so none was compared.", "Its gap is called direct or indirect in the zone of the magnetic cell, which is twice as large as the crystal's primitive cell and folds its bands.", "In our tests on five chlorides and bromides, the gap in r²SCAN with a U was up to 1.5 eV too narrow. We have tested no fluoride, whose gap may be several eV too narrow.", "r²SCAN+U can choose the wrong magnetic order, or give one to a crystal that really has none."], "values": {"formation_energy_eV_per_atom": -2.825, "energy_above_hull_meV_per_atom": 40, "band_gap_eV": 2.02, "gap_is_direct": true, "least_direct_gap_eV": 2.02, "density_g_per_cm3": 3.99, "volume_Å3_per_atom": 14.71, "magnetic_order": "antiferromagnetic", "kind_of_order_is_decided_in_this_method": true, "net_moment_μB_per_formula_unit": 0.0, "dimensions_of_bonding": 3, "is_polar": true, "nearest_neighbours_Å": {"Fe–F": 1.94, "Ca–F": 2.24, "Ag–F": 2.36}, "neighbours": {"Ag": "6 F (2 at 2.36, 2 at 2.45 and 2 at 2.47 Å) [AgF₆ octahedron, angles 68 to 103°]", "Ca": "6 F (2 at 2.24, 2 at 2.27 and 2 at 2.30 Å) [CaF₆ octahedron, angles 66 to 99°]", "Fe": "6 F (2 at 1.94, 2 at 1.95 and 2 at 1.96 Å) [FeF₆ octahedron, angles 80 to 95°]", "F1": "1 Fe at 1.96 Å, 1 Ca at 2.30 Å and 1 Ag at 2.36 Å", "F2": "1 Fe at 1.95 Å, 1 Ca at 2.24 Å and 1 Ag at 2.47 Å", "F3": "1 Fe at 1.94 Å, 1 Ca at 2.27 Å and 1 Ag at 2.45 Å"}, "shortest_distances_of_other_pairs_Å": {"Ag–Ca": 3.32, "Ag–Fe": 3.41, "Ca–Fe": 3.42}, "lowest_mixture_of_other_formulas": [{"formula": "Ag2FeF5", "space_group": "Immm", "share_of_atoms": 0.444, "formation_energy_eV_per_atom": -1.932, "structure_is_by_analogy": true}, {"formula": "CaF2", "space_group": "Fm-3m", "share_of_atoms": 0.333, "formation_energy_eV_per_atom": -4.259, "structure_is_from": "the Materials Project"}, {"formula": "FeF3", "space_group": "R-3c", "share_of_atoms": 0.222, "formation_energy_eV_per_atom": -2.638, "structure_is_from": "the Materials Project"}], "energy_above_that_mixture_meV_per_atom": 40}, "structure": {"cell": {"a": 5.105, "c": 10.158}, "sites": [["Ag", "2a", 0, 0, 0], ["Ca", "2a", 0, 0, 0.3273], ["Fe", "2a", 0, 0, 0.6643], ["F", "4c", 0.1744, 0.1744, 0.5167], ["F", "4c", 0.1922, 0.1922, 0.799], ["F", "4c", 0.2317, 0.2317, 0.1763]], "relaxed_in": "r²SCAN+U (U = 2.5 eV on Fe)", "before_relaxation": {"source": "a calculated one from the Alexandria database", "space_group": "P4_2nm", "cell": {"a": 5.177, "c": 10.293}, "sites": [["Ag", "2a", 0, 0, 0], ["Ca", "2a", 0, 0, 0.3271], ["Fe", "2a", 0, 0, 0.6646], ["F", "4c", 0.1733, 0.1733, 0.5168], ["F", "4c", 0.1926, 0.1926, 0.7983], ["F", "4c", 0.2325, 0.2325, 0.1773]]}}, "notes_on_the_results": {"notes": ["Through its 6 F, Ag shares edges with 1 Ca and 1 Fe, and corners with 4 Ca and 4 Fe. Through its 6 F, Ca shares edges with 1 Ag and 1 Fe, and corners with 4 Ag and 4 Fe. Through its 6 F, Fe shares edges with 1 Ag and 1 Ca, and corners with 4 Ag and 4 Ca.", "Occupations of the d shells' natural orbitals, out of 1 for each spin, with U = 2.5 eV on Fe: Fe, majority 0.99 × 5 and minority 0.20 × 2, 0.08 × 3."]}, "run_times": {"relaxation_and_ground_state": ["The learned potential PET-OMat, first guess at the structure, which DFT may not use (18 atoms): 9 s on 4 vCPUs (AMD EPYC).", "r²SCAN+U single point, 7 runs (18 atoms, spin-polarised): from 21 s (75 k-points, light settings) to 48 s (150 k-points) on 4 vCPUs (AMD EPYC), summing to 3.5 min.", "r²SCAN+U single point, 7 runs (36 atoms, spin-polarised): from 18 s (32 k-points, light settings) to 57 s (72 k-points) on 16 vCPUs (AMD EPYC), summing to 3.2 min.", "r²SCAN+U relaxation (18 atoms, 75 k-points, spin-polarised, 5 steps): 17 s on 16 vCPUs (AMD EPYC).", "r²SCAN+U single point (18 atoms, 75 k-points, light settings): 23 s on 4 vCPUs (AMD EPYC).", "r²SCAN+U single point with band energies, 2 runs (36 atoms, 72 k-points, spin-polarised): 63 s (bands at 29 k-points) and 1.9 min (bands at 24 k-points) on 16 vCPUs.", "Together these used 2.0 vCPU-hours."]}}